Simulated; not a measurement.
{"formula": "ZnMnSn2O6", "space_group": "R3", "property": "infrared spectrum", "method": {"name": "r²SCAN+U (U = 1.7 eV on Mn), from the harmonic vibrations at Γ and the Born charges, with those charges from Berry phases, and with the electronic permittivity in HSE06", "program": "dft", "known_error": "In our tests of r²SCAN on 200 measured infrared and Raman lines of 41 crystals, half of the frequencies were within 1.6% and nine in ten within 7%, soft ones worst, but no intensity was compared with a measurement; none of those tests was on a magnet."}, "notes": ["In our tests HSE06's electronic permittivity was 5% below the measured one in MnO, and 7 to 25% below PBEsol+U's in four oxides.", "By symmetry, the optical modes are 9A + 9E, seen in both Raman and infrared spectra.", "Only a few kinds of bond are examined in naming a mode's motion, so it may also stretch others.", "The magnetic order has less symmetry than the atoms, and the modes are averaged over its domains, so any splitting that it causes is left out.", "The lines are at their harmonic, transverse frequencies. Stability away from Γ wasn't calculated. Intensities are areas, averaged over directions and for a mole of the formula as it's written. A relative one has the largest as 100. Brackets give the direction of the field that is absorbed. Only the main shares of the kinetic energy are given.", "The values leave out spin–orbit coupling.", "The remaining notes are on the crystal's structure and ground state.", "In our tests on oxides of divalent Mn or Ni, the gap in r²SCAN with a U was mostly too narrow, by up to 1.8 eV.", "r²SCAN+U can choose the wrong magnetic order, or give one to a crystal that really has none."], "structure": {"cell": {"a": 5.34, "c": 14.278}, "sites": [["Zn", "3a", 0, 0, 0], ["Mn", "3a", 0, 0, 0.2718], ["Sn", "3a", 0, 0, 0.4848], ["Sn", "3a", 0, 0, 0.786], ["O", "9b", 0.0058, 0.6978, 0.3885], ["O", "9b", 0.0453, 0.3595, 0.5493]], "relaxed_in": "r²SCAN+U (U = 1.7 eV on Mn)", "starting_structure": "a calculated one, made by putting other elements into a structure from the Materials Project or the Crystallography Open Database and relaxing it with the learned potential PET-OMat"}, "values": {"infrared_active_lines": 18, "strongest_line_cm-1": 452, "its_intensity_km_per_mol": 1987, "total_intensity_km_per_mol": 6561, "highest_polar_longitudinal_frequency_cm-1": 654, "lines": [{"frequency_cm-1": 123, "symmetry": "A (∥ c)", "relative_intensity": 3, "raman_active": true, "kinetic_energy": "Zn 51%, Sn 32%"}, {"frequency_cm-1": 165, "symmetry": "E (⊥ c)", "relative_intensity": 4, "raman_active": true, "kinetic_energy": "Zn 76%, Sn 15%"}, {"frequency_cm-1": 167, "symmetry": "A (∥ c)", "relative_intensity": 9, "raman_active": true, "kinetic_energy": "Sn 59%, Zn 30%"}, {"frequency_cm-1": 191, "symmetry": "E (⊥ c)", "relative_intensity": 2, "raman_active": true, "kinetic_energy": "Mn 75%, Sn 18%"}, {"frequency_cm-1": 197, "symmetry": "A (∥ c)", "relative_intensity": 20, "raman_active": true, "kinetic_energy": "Mn 68%, O 20%"}, {"frequency_cm-1": 235, "symmetry": "E (⊥ c)", "relative_intensity": 0, "raman_active": true, "kinetic_energy": "O 53%, Sn 46%"}, {"frequency_cm-1": 288, "symmetry": "E (⊥ c)", "relative_intensity": 3, "raman_active": true, "kinetic_energy": "O 44%, Sn 42%"}, {"frequency_cm-1": 305, "symmetry": "E (⊥ c)", "relative_intensity": 77, "raman_active": true, "kinetic_energy": "O 87%"}, {"frequency_cm-1": 332, "symmetry": "A (∥ c)", "relative_intensity": 17, "raman_active": true, "kinetic_energy": "O 60%, Sn 31%"}, {"frequency_cm-1": 371, "symmetry": "A (∥ c)", "relative_intensity": 0, "raman_active": true, "kinetic_energy": "O 100%"}, {"frequency_cm-1": 420, "symmetry": "E (⊥ c)", "relative_intensity": 7, "raman_active": true, "kinetic_energy": "O 97%", "motion": "stretches Sn–O"}, {"frequency_cm-1": 452, "symmetry": "E (⊥ c)", "relative_intensity": 100, "raman_active": true, "kinetic_energy": "O 91%", "motion": "stretches Sn–O"}, {"frequency_cm-1": 484, "symmetry": "A (∥ c)", "relative_intensity": 47, "raman_active": true, "kinetic_energy": "O 89%", "motion": "stretches Sn–O"}, {"frequency_cm-1": 512, "symmetry": "E (⊥ c)", "relative_intensity": 37, "raman_active": true, "kinetic_energy": "O 95%", "motion": "stretches Sn–O"}, {"frequency_cm-1": 532, "symmetry": "A (∥ c)", "relative_intensity": 0, "raman_active": true, "kinetic_energy": "O 97%", "motion": "stretches Sn–O"}, {"frequency_cm-1": 596, "symmetry": "A (∥ c)", "relative_intensity": 0, "raman_active": true, "kinetic_energy": "O 100%", "motion": "stretches Sn–O"}, {"frequency_cm-1": 608, "symmetry": "E (⊥ c)", "relative_intensity": 0, "raman_active": true, "kinetic_energy": "O 96%", "motion": "stretches Sn–O"}, {"frequency_cm-1": 624, "symmetry": "A (∥ c)", "relative_intensity": 0, "raman_active": true, "kinetic_energy": "O 99%", "motion": "stretches Sn–O"}]}, "ground_state": {"method": "r²SCAN+U", "program": "dft", "energy_above_hull_meV_per_atom": 33, "magnetic_order": "antiferromagnetic"}, "notes_on_the_results": {"notes": ["The Born charges, as means over directions and each element's atoms, are 2.50 for Zn, 2.47 for Mn, 3.93 for Sn and −2.14 for O. A line's dipole needn't follow from the mean Born charges, since their principal values run from −2.49 to −1.59 for O."]}, "run_times": {"this_property": ["r²SCAN+U finite-difference Γ-point phonons with their ground state (20 atoms, 96 k-points, spin-polarised): 14 min on 16 vCPUs (AMD EPYC).", "r²SCAN+U single point with Berry-phase polarisation, 61 runs (20 atoms, 245 k-points, spin-polarised): 34 to 92 s each on 16 vCPUs, summing to 57 min.", "HSE06 single point (20 atoms, 36 k-points, spin-polarised): 56 s on 16 vCPUs (AMD EPYC).", "HSE06 DFPT permittivity and Born charges with their ground state (20 atoms, 36 k-points, further k-points of its own for the field's response, spin-polarised): 7.6 min on 32 vCPUs (AMD EPYC).", "Together these used 23 vCPU-hours."]}}